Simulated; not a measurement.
{"formula": "Pd4Ga3Si", "space_group": "R3", "property": "relaxed structure and formation energy", "method": {"name": "r²SCAN", "program": "dft", "known_error": "On alloys and other crystals with few anions or none in our tests, it missed measured formation enthalpies by 0.05 eV per atom and volumes by 1.5% on average. Its competing phases and elements may have used any of our builds. Put on one zero, their energies agreed within 0.13 meV per atom in nine of ten, but about one magnetic run in fifty ended in another state."}, "notes": ["A learned potential took the relaxation's first steps, and DFT finished it. No distortion of lower symmetry was looked for, except any that an order of spins or orbitals brings, so the crystal may be unstable against one.", "The hull is built from a list of measured and predicted phases of these elements, in the same method. Most of those were relaxed by a learned potential and then loosely by DFT, which in a few left the potential's cell as it was.", "In our tests the cohesive energies of 22 transition metals missed by 0.4 eV per atom on average, and a compound carries its elements' errors in proportion.", "The states at the Fermi level are averaged over about 0.1 eV.", "A label such as Pd1 counts that element's sites, in the structure's order.", "The formation energy is relative to fcc Pd (ferromagnetic in r²SCAN, unlike the real metal; the moments lower that metal by about 10 meV per Pd atom), α-Ga and diamond Si.", "Our list of phases has no other structure of this formula, so none was compared."], "values": {"formation_energy_eV_per_atom": -0.611, "energy_above_hull_meV_per_atom": 9, "cohesive_energy_eV_per_atom": 4.31, "band_gap_eV": 0.0, "states_at_fermi_level_per_eV_per_atom": 0.19, "unenhanced_sommerfeld_coefficient_mJ_per_K2_per_mol_of_atoms": 0.45, "density_g_per_cm3": 9.46, "volume_Å3_per_atom": 14.55, "magnetic_order": "none", "dimensions_of_bonding": 3, "is_polar": true, "nearest_neighbours_Å": {"Pd–Si": 2.44, "Pd–Ga": 2.55}, "neighbours": {"Pd1": "1 Si at 2.44 Å, 6 Ga (3 at 2.58 and 3 at 2.71 Å) and 6 Pd (3 at 2.94 and 3 at 3.09 Å)", "Pd2": "2 Si at 2.49 and 2.74 Å, 5 Ga at 2.55 to 2.70 Å and 6 Pd (1 at 2.94, 4 at 2.98 and 1 at 3.09 Å)", "Ga": "7 Pd at 2.55 to 2.71 Å, 4 Ga (2 at 2.99 and 2 at 3.01 Å) and 2 Si at 3.04 and 3.06 Å", "Si": "7 Pd (1 at 2.44, 3 at 2.49 and 3 at 2.74 Å) and 6 Ga (3 at 3.04 and 3 at 3.06 Å)"}, "lowest_mixture_of_other_formulas": [{"formula": "PdGa", "space_group": "P2_13", "share_of_atoms": 0.75, "formation_energy_eV_per_atom": -0.656, "structure_is_from": "the Materials Project"}, {"formula": "Pd2Si", "space_group": "P-62m", "share_of_atoms": 0.188, "formation_energy_eV_per_atom": -0.683, "structure_is_from": "the Materials Project"}, {"formula": "Si", "share_of_atoms": 0.062}], "energy_above_that_mixture_meV_per_atom": 9}, "structure": {"cell": {"a": 6.959, "c": 8.325}, "sites": [["Pd", "3a", 0, 0, 0], ["Pd", "9b", 0.0265, 0.2596, 0.4917], ["Ga", "9b", 0.1097, 0.7101, 0.9173], ["Si", "3a", 0, 0, 0.7073]], "relaxed_in": "r²SCAN", "before_relaxation": {"source": "a calculated one, made by putting other elements into a structure from the Materials Project or the Crystallography Open Database and relaxing it with the learned potential PET-OMat", "space_group": "R3", "cell": {"a": 7.038, "c": 8.43}, "sites": [["Pd", "3a", 0, 0, 0], ["Pd", "9b", 0.0241, 0.2589, 0.4938], ["Ga", "9b", 0.1086, 0.7097, 0.9192], ["Si", "3a", 0, 0, 0.7083]]}}, "notes_on_the_results": {"notes": ["No lower state came from starting with parallel spins."]}, "run_times": {"relaxation_and_ground_state": ["The learned potential PET-MAD, first guess at the structure, which DFT may not use (8 atoms): 12 s on 4 vCPUs (AMD EPYC).", "r²SCAN single point, 5 runs (8 atoms): from 9 s (250 k-points, light settings) to 29 s (864 k-points) on 4 vCPUs (AMD EPYC), summing to 81 s.", "r²SCAN relaxation (8 atoms, 324 k-points, 5 steps): 8 s on 16 vCPUs (AMD EPYC).", "r²SCAN single point with band energies (8 atoms, 432 k-points, bands at 342 k-points): 17 s on 16 vCPUs (AMD EPYC).", "Together these used 13 vCPU-minutes."]}}